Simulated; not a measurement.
{"formula": "Y2GeNbN5", "space_group": "Cmc2_1", "property": "relaxed structure and formation energy", "method": {"name": "r²SCAN", "program": "dft", "known_error": "On compounds other than oxides and halides in our tests, it missed measured formation enthalpies by 0.06 eV per atom and volumes by 1.6% on average. Its competing phases and elements may have used any of our builds. Put on one zero, their energies agreed within 0.13 meV per atom in nine of ten, but about one magnetic run in fifty ended in another state."}, "notes": ["A learned potential took the relaxation's first steps, and DFT finished it. No distortion of lower symmetry was looked for, except any that an order of spins or orbitals brings, so the crystal may be unstable against one.", "The hull is built from a list of measured and predicted phases of these elements, in the same method. Most of those were relaxed by a learned potential and then loosely by DFT, which in a few left the potential's cell as it was.", "In our tests the cohesive energies of 22 transition metals missed by 0.4 eV per atom on average, and a compound carries its elements' errors in proportion.", "A label such as Y1 counts that element's sites, in the structure's order.", "Our list of phases has no other structure of this formula, so none was compared."], "caution": "Some of these results are doubtful; see the notes after them.", "structure": {"cell": {"a": 3.164, "b": 13.64, "c": 10.087}, "sites": [["Y", "4a", 0, 0.1174, 0], ["Y", "4a", 0, 0.1293, 0.4321], ["Ge", "4a", 0, 0.491, 0.2377], ["Nb", "4a", 0, 0.2259, 0.7073], ["N", "4a", 0, 0.057, 0.6644], ["N", "4a", 0, 0.2855, 0.0688], ["N", "4a", 0, 0.2965, 0.3428], ["N", "4a", 0, 0.3704, 0.7026], ["N", "4a", 0, 0.4995, 0.4202]], "relaxed_in": "r²SCAN", "before_relaxation": {"source": "a calculated one from the Alexandria database", "space_group": "Cmc2_1", "cell": {"a": 3.19, "b": 13.758, "c": 10.155}, "sites": [["Y", "4a", 0, 0.1179, 0], ["Y", "4a", 0, 0.1292, 0.4329], ["Ge", "4a", 0, 0.4903, 0.2379], ["Nb", "4a", 0, 0.2263, 0.7079], ["N", "4a", 0, 0.0572, 0.6632], ["N", "4a", 0, 0.2861, 0.0688], ["N", "4a", 0, 0.297, 0.345], ["N", "4a", 0, 0.3709, 0.7028], ["N", "4a", 0, 0.4994, 0.4208]]}}, "values": {"formation_energy_eV_per_atom": -1.259, "energy_above_hull_meV_per_atom": 4, "cohesive_energy_eV_per_atom": 5.98, "band_gap_eV": 0.59, "gap_is_direct": false, "least_direct_gap_eV": 0.85, "density_g_per_cm3": 6.31, "volume_Å3_per_atom": 12.09, "magnetic_order": "none", "dimensions_of_bonding": 3, "is_polar": true, "nearest_neighbours_Å": {"Ge–N": 1.85, "Nb–N": 1.97, "Y–N": 2.38}, "neighbours": {"Y1": "8 N at 2.39 to 2.90 Å, 3 Y (2 at 3.16 and 1 at 3.43 Å), 3 Nb (1 at 3.30 and 2 at 3.38 Å) and 4 Ge (2 at 3.35 and 2 at 3.42 Å) [1 more N at 3.48 Å]", "Y2": "8 N at 2.38 to 2.80 Å, 3 Nb (1 at 3.07 and 2 at 3.40 Å), 2 Ge at 3.15 Å and 3 Y (2 at 3.16 and 1 at 3.43 Å)", "Ge": "4 N (1 at 1.85, 2 at 1.87 and 1 at 1.92 Å) and 2 Y at 3.15 Å [GeN₄ tetrahedron, angles 97 to 116°]", "Nb": "6 N at 1.97 to 2.34 Å, 6 Y at 3.07 to 3.40 Å, 2 Nb at 3.16 Å and 2 Ge at 3.37 Å [NbN₆ octahedron, uneven bonds, angles 79 to 99°]", "N1": "2 Ge at 1.87 Å (116° apart), 1 Nb at 2.34 Å and 2 Y at 2.54 and 2.90 Å", "N2 and N3": "2 Nb at 2.11 to 2.12 Å (97° apart) and 3 Y at 2.40 to 2.53 Å", "N4": "1 Ge at 1.92 Å, 1 Nb at 1.97 Å (Ge–N–Nb 168°) and 4 Y (2 at 2.59 and 2 at 2.80 Å)", "N5": "1 Ge at 1.85 Å and 4 Y (2 at 2.38 and 2 at 2.39 Å)"}, "shortest_distances_of_other_pairs_Å": {"Ge–Ge": 3.16}, "lowest_mixture_of_other_formulas": [{"formula": "YNb2N4", "space_group": "Cmcm", "share_of_atoms": 0.389, "formation_energy_eV_per_atom": -1.46, "structure_is_from": "OQMD"}, {"formula": "YN", "space_group": "Fm-3m", "share_of_atoms": 0.333, "formation_energy_eV_per_atom": -1.959, "structure_is_from": "the Materials Project"}, {"formula": "Ge3N4", "space_group": "P6_3/m", "share_of_atoms": 0.259, "formation_energy_eV_per_atom": -0.164, "structure_is_from": "the Materials Project"}, {"formula": "N2", "space_group": "Pa-3", "share_of_atoms": 0.018, "formation_energy_eV_per_atom": -0.016, "structure_is_from": "the Materials Project"}], "energy_above_that_mixture_meV_per_atom": 4}, "notes_on_the_results": {"notes": ["With a gap as narrow as this crystal's, r²SCAN can put the wrong valley lowest, as it does in Ge.", "Through its 8 N, Y1 shares faces with 3 Y, edges with 3 Y, 2 Ge and 3 Nb, and corners with 4 Y, 2 Ge and 3 Nb. Through its 8 N, Y2 shares faces with 3 Y and 1 Nb, edges with 3 Y, 2 Ge and 2 Nb, and corners with 4 Y, 2 Ge and 2 Nb. Through its 4 N, Ge shares edges with 4 Y, and corners with 4 Y, 2 Ge (Ge–N–Ge 116°) and 3 Nb. Through its 6 N, Nb shares a face with 1 Y, edges with 5 Y and 2 Nb, and corners with 5 Y and 3 Ge.", "The formation energy is relative to hcp Y (ferromagnetic in r²SCAN, unlike the real metal; the moments lower that metal by about 40 meV per Y atom), diamond Ge, bcc Nb and N₂ molecules.", "No moments survive from a start with parallel spins.", "The band gap is indirect, from Γ to the zone-boundary point k = (0, 1, 0). The least direct gap lies at a point near k = (0, 0.4, 0). Here k is in the reciprocal axes of the conventional cell.", "At its size, the gap in r²SCAN is typically 20 to 40% too narrow, by our tests, and can be under half the real one."]}, "run_times": {"relaxation_and_ground_state": ["The learned potential PET-MAD, first guess at the structure, which DFT may not use (18 atoms): 13 s on 4 vCPUs (AMD EPYC).", "r²SCAN single point, 3 runs (18 atoms): from 29 s (192 k-points) to 40 s (81 k-points, spin-polarised) on 4 vCPUs (AMD EPYC), summing to 98 s.", "r²SCAN relaxation (18 atoms, 120 k-points, 8 steps): 21 s on 16 vCPUs (AMD EPYC).", "r²SCAN single point with band energies (18 atoms, 120 k-points, bands at 134 k-points): 18 s on 16 vCPUs (AMD EPYC).", "r²SCAN single point with band energies (18 atoms, 120 k-points, bands at 16 k-points): 26 s on 4 vCPUs (AMD EPYC).", "Together these used 20 vCPU-minutes."]}}